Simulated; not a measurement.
{"formula": "AgCuAl2S4", "space_group": "I-42m", "property": "point defect", "of": {"defect": "Sr on Ag's site"}, "method": {"name": "r²SCAN supercell at one k-point, searched from several starting structures in PBEsol, corrected for its size, and set against HSE06's band edges", "program": "VASP 6.6.1, with our DFT code for the band edges and the permittivity, and pydefect 0.10.1 for the correction"}, "notes": ["Charges from +1 to −1 were calculated, in a supercell of 48 atoms whose images lie 10.1 Å apart. There, at one mean-value k-point, away from Γ, VASP relaxed ten defect structures with PBEsol, and then, with r²SCAN, the best at each charge that the defect held. A relaxation stops, often at its first step in the second functional, once it is predicted to gain under 4 meV more in the first or 8 meV in the second, and that gain is counted. One that runs out of steps may have up to 50 meV left. The size correction (after Kumagai and Oba) uses a static permittivity of 7.4 to 7.9 by axis.", "The remaining notes are on the crystal's structure and ground state.", "r²SCAN puts Cu's and Ag's filled d levels too high, so such a compound's gap is typically 0.6 to 1.1 eV too narrow, and can close."], "caution": "Some of these results are doubtful; see the notes after them.", "structure": {"cell": {"a": 5.307, "c": 11.192}, "sites": [["Ag", "2a", 0, 0, 0], ["Cu", "2b", 0, 0, 0.5], ["Al", "4d", 0, 0.5, 0.25], ["S", "8i", 0.2329, 0.2329, 0.3651]], "relaxed_in": "r²SCAN", "starting_structure": "a calculated one from the Alexandria database"}, "values": {"host_band_gap_eV": 2.58, "stable_charges": [1, 0], "transition_levels": [{"charges": "+1/0", "above_valence_band_eV": 2.52, "below_conduction_band_eV": 0.06, "kind": "shallow donor"}], "formation_energy_with_fermi_level_at_valence_band_top_eV": {"+1": 1.15, "0": 3.67, "-1": 6.58}, "formation_energy_with_fermi_level_in_mid_gap_eV": 2.44, "growth_for_these_energies": {"favours_the_defect": "most", "chemical_potentials_from_elements_at_0_K_eV": {"Sr": -4.61, "Ag": 0.0}, "in_equilibrium_with": ["the phases into which the crystal would decompose, in its place", "elemental Ag", "solid AgAlS₂ from the Materials Project", "solid SrAl₂S₄ from the Materials Project"]}}, "ground_state": {"method": "r²SCAN", "program": "our DFT code", "energy_above_hull_meV_per_atom": 39, "magnetic_order": "none"}, "notes_on_the_results": {"notes": ["Aligned by the mean electrostatic potential, HSE06's valence-band top lies 0.71 eV below r²SCAN's, and its conduction-band bottom 0.04 eV above r²SCAN's, whose gap is 1.82 eV with the supercell's settings. Unless it is said below, a deep level stays put while those edges move, so its depth changes by that edge's shift.", "The level (+1/0) is shallow: no deeper state of its electron was found by a search that began in PBEsol, and a hydrogen-like model with a calculated band mass of 0.26 free-electron masses binds it by roughly 0.058 eV. No negative state was found to be stable in the gap (though the crossing (+1/−1) lies only 0.14 eV inside the conduction band).", "At a charge of +1, it has 4 S at 2.73 Å, where Ag had 4 S at 2.51 Å.", "At a charge of −1 it or the atoms near it can rearrange, but the best such structure that was found misses being stable by 0.33 eV where it comes nearest: it has 4 S at 2.72 to 2.78 Å and 1 Al at 3.27 Å, where Ag had 4 S at 2.51 Å.", "These energies put the crystal 39 meV per atom above its competing phases of other formulas, so it is taken as level with them, which narrows the chemical potentials' range or fixes them.", "Only the nearest neighbours are listed, so longer bonds may be left out. HSE06 often makes so wide a gap too narrow, by a few tenths of an eV or, in the widest, by over 2 eV, so levels may lie further from one edge or both than is given, and one just inside the true gap may be missed. The edges' error also passes into the formation energies of charged states, and of those with a shallow or localised carrier."], "on_the_method": {"known_error": "Twenty donors' levels were 0.15 eV from measured ones on average, but the seven deeper than 0.1 eV were 0.4 off and the worst 1.4; formation energies were 0.5 eV off for Schottky and Frenkel pairs, nearly all in halides, and a like calculation of neutral oxygen vacancies was 0.8 eV off."}}, "run_times": {"this_property": ["Our DFT code, r²SCAN single point (8 atoms, 75 k-points): 5 s on 4 vCPUs (Intel Xeon 6975P-C).", "Our DFT code, HSE06 single point with band energies (8 atoms, 75 k-points, bands at 2 k-points): 33 s on 16 vCPUs (AMD EPYC).", "Our DFT code, r²SCAN single point with band energies (8 atoms, 147 k-points, bands at 4 k-points): 4 s on 4 vCPUs (Intel Xeon 6975P-C).", "Our DFT code, r²SCAN DFPT Γ-point phonons, permittivity and Born charges with their ground state (8 atoms, 5×5×5 k-mesh, further k-points of its own for the field's response): 32 s on 16 vCPUs (AMD EPYC).", "pydefect, finite-size charge corrections, 9 runs: 2 to 3 s each on 4 vCPUs (AMD EPYC), summing to 23 s.", "Its runs, timed or not, include those on the perfect crystal, and any on an element, but not those behind its hull of competing phases."]}}